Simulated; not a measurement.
{"formula": "In3AlN4", "space_group": "Cm", "property": "point defect", "of": {"defect": "interstitial In"}, "method": {"name": "r²SCAN supercell at one k-point, searched from several starting structures in PBEsol, relaxed in VASP, given its energies by single points in our DFT code, corrected for its size, and set against HSE06's band edges", "program": "VASP 6.6.1 for the supercells' structures, with our DFT code for their energies, our DFT code for the band edges and the permittivity, and pydefect 0.10.1 for the correction", "known_error": "This sort of defect wasn't checked systematically, but donors' levels deeper than 0.1 eV were 0.4 eV from measured ones on average, and anion vacancies' 0.6 eV; formation energies were 0.5 eV off for Schottky and Frenkel pairs, nearly all in halides, and a like calculation of neutral oxygen vacancies was 0.8 eV off. All those tests but the oxygen vacancies' had VASP's energies for the supercells, and not our DFT code's. The cells weren't relaxed again in our DFT code, which would usually change the energies only slightly."}, "notes": ["Charges from +3 to +1 were calculated, in a supercell of 72 atoms whose images lie 10.3 Å apart. There, at one mean-value k-point, away from Γ, VASP relaxed twelve defect structures with PBEsol, and then, with r²SCAN, the best at each charge that the defect held. A relaxation stops, often at its first step in the second functional, once it is predicted to gain under 4 meV more in the first or 8 meV in the second, and that gain is counted. One that runs out of steps may have up to 50 meV left. The size correction (after Kumagai and Oba) uses a static permittivity of 11.2 to 12.2 by axis."], "caution": "Some of these results are doubtful; see the notes after them.", "values": {"host_band_gap_eV": 1.41, "stable_charges": [3, 2, 1, 0], "further_charges_may_be_stable": true, "transition_levels": [{"charges": "+3/+2", "above_valence_band_eV": 1.3, "below_conduction_band_eV": 0.11, "kind": "shallow donor"}, {"charges": "+2/+1", "above_valence_band_eV": 1.36, "below_conduction_band_eV": 0.05, "kind": "shallow donor"}, {"charges": "+1/0", "above_valence_band_eV": 1.4, "below_conduction_band_eV": 0.01, "kind": "shallow donor"}], "formation_energy_with_fermi_level_at_valence_band_top_eV": {"+3": -0.1, "+2": 1.21, "+1": 2.56, "0": 3.96}, "formation_energy_with_fermi_level_in_mid_gap_eV": 2.02, "growth_for_these_energies": {"chemical_potentials_from_elements_at_0_K_eV": {"In": 0.0}, "in_equilibrium_with": ["the phases into which the crystal would decompose, in its place", "elemental In", "solid AlN from the Materials Project"]}}, "structure": {"cell": {"a": 12.596, "b": 3.421, "c": 5.952, "beta": 117.86}, "sites": [["In", "2a", 0, 0, 0], ["In", "2a", 0.2424, 0, 0.9055], ["In", "2a", 0.4867, 0, 0.4897], ["Al", "2a", 0.7442, 0, 0.4169], ["N", "2a", 0.1964, 0, 0.2227], ["N", "2a", 0.4326, 0, 0.0973], ["N", "2a", 0.6818, 0, 0.6555], ["N", "2a", 0.9157, 0, 0.5901]], "relaxed_in": "r²SCAN", "starting_structure": "an ordered model of a disordered alloy, made by putting other elements into a structure from the Materials Project or the Crystallography Open Database and relaxing it with the learned potential PET-OMat"}, "ground_state": {"method": "r²SCAN", "program": "our DFT code", "energy_above_hull_meV_per_atom": 69, "magnetic_order": "none"}, "notes_on_the_results": {"notes": ["Aligned by the mean electrostatic potential, HSE06's valence-band top lies 0.52 eV below r²SCAN's, and its conduction-band bottom 0.14 eV above r²SCAN's, whose gap is 0.75 eV with the supercell's settings. Unless it is said below, a deep level stays put while those edges move, so its depth changes by that edge's shift.", "The formation energies and levels are from single points in our DFT code with r²SCAN, at the same k-point, on the structures that VASP relaxed: the perfect cell's and the defect's at charges of +3, +2 and +1. The elements' energies are our DFT code's too, as the chemical potentials are. The structures, the spins, the orbitals that decide which states count and the band masses are VASP's. So are r²SCAN's own gap and band edges above.", "The level (+3/+2) is shallow: no deeper state of its electron was found by a search that began in PBEsol, and a hydrogen-like model with a calculated band mass of 0.13 free-electron masses binds it by roughly 0.11 eV. The level (+2/+1) is shallow: no deeper state of its electron was found by a search that began in PBEsol, and a hydrogen-like model with a calculated band mass of 0.13 free-electron masses binds it by roughly 0.051 eV. The level (+1/0) is shallow: no supercell had that charge, and a hydrogen-like model with a calculated band mass of 0.13 free-electron masses binds it by roughly 0.013 eV.", "At a charge of +3, it has 4 N at 2.07 to 2.33 Å, and one Al atom has moved 2.2 Å away from it.", "By these energies the crystal can't form from N₂ at 1000 K and 1 bar (−1.03 eV for N), so, of the growths that its competing phases allow, the one that needs the least of that gas is taken, whether or not it is the best. These energies put the crystal 69 meV per atom above its competing phases of other formulas, so it is taken as level with them, which narrows the chemical potentials' range or fixes them.", "No run was made at a charge of 0, so a deeper state there isn't ruled out. No run was made at a negative charge, since the search stops where PBEsol shows no level of the defect's own for more electrons, so such a state isn't ruled out. At charges of +3 and +1, four of the structures began with this In exchanged with a nearby Al. Low-lying results were relaxed at neighbouring charges too. The promising ones were relaxed with r²SCAN too, and were to count only where they lay over 0.05 eV below the best other structure. In VASP's runs with r²SCAN, those led to a lower structure than the rest of the search did, by 1.17 eV at +3. At +3 this In has taken the place of one Al, and lies 0.43 Å from that site. So the defect is there really In on Al's site, with an interstitial Al 2.63 Å away. At +3 that Al has 3 N at 1.91 to 1.96 Å. No barrier between the forms was calculated, so a higher one may persist, with other levels. With a shallow or a trapped carrier, the defect keeps the form that it has at the charge which binds that carrier. The distortions that might trap a carrier at +3 were sought only on the In and the atoms nearest it, which needn't include the displaced Al. Once this In has the site of one Al, and that atom lies about 3.7 Å away or more, the two are taken as separate defects, and aren't counted here. Those may together cost less.", "Where this defect's charge is +3, an atom has left its site, or a carrier lies some way off, so the defect has no clear centre. The size correction's point charge is then put at whichever of several places, among the defect's parts, makes the correction largest. One point charge describes so extended a defect only roughly, so that energy and its levels are less sure.", "With the Fermi level less than 0.03 eV above the valence-band top its energy is below zero, so it would form until it had pushed the Fermi level back. No growth is in equilibrium with so unstable a crystal. Its own atoms' chemical potentials are on average 0.07 eV higher than those that are used, and one element's may be several times that, which would shift the formation energies, but not the levels.", "The size correction reaches 2.2 eV, so the energy at a charge of +3 is less sure. Only its likeliest places were calculated, so a lower one may have been missed. Only the nearest neighbours are listed, so longer bonds may be left out.", "The remaining notes are on the crystal's structure and ground state.", "At its size, the gap in r²SCAN is typically 20 to 40% too narrow, by our tests, and can be under half the real one."]}, "run_times": {"this_property": ["Our DFT code, r²SCAN single point, 5 runs: from 5 s (8 atoms, 80 k-points) to 98 s (73 atoms, 1 k-point, spin-polarised, charged cell) on 4 vCPUs, summing to 3.3 min.", "Our DFT code, HSE06 single point (8 atoms, 135 k-points): 39 s on 16 vCPUs (AMD EPYC).", "Our DFT code, r²SCAN single point with band energies (8 atoms, 225 k-points, bands at 4 k-points): 9 s on 4 vCPUs (AMD EPYC).", "Our DFT code, r²SCAN DFPT Γ-point phonons, permittivity and Born charges with their ground state (8 atoms, 384 k-points, 384-point k-mesh for the density and further k-points of its own for the field's response): 61 s on 16 vCPUs (AMD EPYC).", "pydefect, finite-size charge corrections, 16 runs: 2 to 3 s each on 4 vCPUs, summing to 38 s.", "Its runs, timed or not, include those on the perfect crystal, and any on an element, but not those behind its hull of competing phases."]}}